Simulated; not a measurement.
{"formula": "Ce5ZrN6", "space_group": "C2/m", "property": "band gap", "method": {"name": "HSE06, without phonons or spin–orbit coupling", "program": "dft", "known_error": "In our tests HSE06 left no gap in two magnets that are measured to have one of about 1 eV or more."}, "notes": ["The calculation keeps the crystal's symmetry, so it could miss a gap that needs orbitals or charges to order, or atoms to pair.", "The remaining notes are on the crystal's structure and ground state.", "r²SCAN leaves the 4f electron of trivalent Ce at the Fermi level, which can make an insulator a metal. A partly filled 4f shell has several states in r²SCAN, and a calculation can end in one that is up to 0.1 eV per atom above the lowest.", "r²SCAN can give a metal moments that are too large, or that the real one lacks, and can choose the wrong order."], "caution": "Some of these results are doubtful; see the notes after them.", "structure": {"cell": {"a": 6.11, "b": 10.575, "c": 6.097, "beta": 109.39}, "sites": [["Ce", "2a", 0, 0, 0], ["Ce", "4g", 0, 0.334, 0], ["Ce", "4h", 0, 0.1667, 0.5], ["Zr", "2d", 0, 0.5, 0.5], ["N", "4i", 0.268, 0, 0.7389], ["N", "8j", 0.2332, 0.3443, 0.7331]], "relaxed_in": "r²SCAN", "starting_structure": "a calculated one from the Alexandria database"}, "values": {"band_gap_eV": 0.0, "sizes_of_the_largest_moments_within_atomic_spheres_μB": {"Ce": 0.89}}, "ground_state": {"method": "r²SCAN", "program": "dft", "energy_above_hull_meV_per_atom": 16, "band_gap_eV": 0.0, "magnetic_order": "ferromagnetic", "kind_of_order_is_decided_in_this_method": false}, "notes_on_the_results": {"notes": ["Neither spin has a gap at the Fermi level in HSE06.", "HSE06's run for the gap ends with other moments than the ground state's: the net moment per formula unit goes from 3.35 to 5.01 μB.", "The remaining notes are on the crystal's structure and ground state.", "The magnetic order is undecided, since the lowest states are too close to rank with confidence."]}, "run_times": {"this_property": ["HSE06 single point with band energies, 2 runs (12 atoms, 100 k-points, bands at 12 k-points, spin-polarised): 12 to 26 min each on 16 vCPUs (Intel Xeon).", "PBEsol+U single point, 2 runs (12 atoms, 18 k-points, spin-polarised): 9 s to 2.5 min each on 4 vCPUs (Intel Xeon).", "PBEsol+U search for the lowest filling of the orbitals (12 atoms, 18 k-points, spin-polarised, light settings): 24 s on 4 vCPUs (Intel Xeon).", "Together these used 10 vCPU-hours."]}}